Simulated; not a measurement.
{"formula": "Ga4BiAs3", "space_group": "P-43m", "property": "surface energy and work function", "of": {"face": "(1 1 1)", "terminations": ["half a plane of Ga, with Ga at 0.15 Å beneath it as cut", "half a plane of Ga, with BiAs3 at 2.48 Å beneath it as cut"]}, "method": {"name": "r²SCAN+rVV10 on a slab", "program": "dft", "known_error": "In our r²SCAN tests, work functions were 0.2 eV too low on average and up to 0.7 (37 faces of 16 crystals), and five elements' mean surface energies within 21% of measurement; compounds' are untested."}, "notes": ["The surface stress is rough: in our test on one face of a metal, it went from 0.8 to 1.9 N/m with the mesh and the thickness.", "The cut leaves half of one plane on each side, and a face that ends in a whole plane can have very different values.", "The cut breaks 7.7 Ga–As (2.48 Å) and 4.3 Ga–Bi (2.63 Å) bonds per nm², for the two new faces together.", "The slab's two sides differ, so its energy and stress are their means, and any pair of numbers is in the order of the terminations.", "The slab is bare and stoichiometric. A learned potential (PET-OMat) chose its cut and starting positions, from which r²SCAN+rVV10 relaxed it, with its middle held. A reconstruction may have been missed, and no other thickness was tried.", "The values leave out spin–orbit coupling."], "caution": "Some of these results are doubtful; see the notes after them.", "values": {"mean_surface_energy_J_per_m2": 0.83, "work_function_eV": [4.51, 4.71], "mean_tensile_surface_stress_averaged_over_directions_N_per_m": 1.3, "outer_atoms_move_out_from_slab_middle_A": [{"Ga": -0.77}, {"Ga": {"least": -1.41, "greatest": -0.56}}]}, "structure": {"cell": {"a": 5.815}, "sites": [["Ga", "4e", 0.2615, 0.2615, 0.2615], ["Bi", "1a", 0, 0, 0], ["As", "3c", 0, 0.5, 0.5]], "relaxed_in": "r²SCAN+rVV10", "starting_structure": "a calculated one from the Materials Project", "slab": {"atoms": 64, "thickness_A": 13.4, "surface_cell": {"a": 8.22, "b": 14.24, "gamma": 90.0}}}, "ground_state": {"method": "r²SCAN+rVV10", "program": "dft", "energy_above_hull_meV_per_atom": 57, "magnetic_order": "none"}, "notes_on_the_results": {"notes": ["Relaxing forms new Ga–As bonds of 2.53 Å in place of severed ones.", "It moves Ga atoms by up to 2.9 Å, so the values are of a face that has rearranged, and may no longer end as it was cut.", "The remaining notes are on the crystal's structure and ground state.", "The ground state's bands, in r²SCAN+rVV10, touch or overlap only slightly, and that functional can close a real gap."]}, "run_times": {"this_property": ["The learned potential PET-OMat, first guess at the structure, which DFT may not use (8 atoms): 9 s on 4 vCPUs (Intel Xeon).", "The learned potential PET-OMat, screening and relaxations of candidate slabs, 3 runs (at most 112 atoms): from 66 s (1 face) to 3.8 min (9 faces) on 16 vCPUs, summing to 6.0 min.", "r²SCAN+rVV10 relaxation in a fixed cell (24 atoms, 35 k-points, cell with vacuum, 5 steps): 5 s on one H100 GPU.", "r²SCAN+rVV10 relaxation in a fixed cell, 2 runs (cell with vacuum): 4.5 min (48 atoms, 28 k-points, 9 steps) and 4.5 min (64 atoms, 15 k-points, 6 steps) on 16 vCPUs (AMD EPYC).", "r²SCAN+rVV10 single point, 2 runs: 2.1 min (8 atoms, 1,120 k-points) and 4.2 min (24 atoms, 70 k-points, cell with vacuum) on 4 vCPUs (Intel Xeon Platinum 8488C).", "r²SCAN+rVV10 single point, 4 runs: from 56 s (16 atoms, 600 k-points) to 4.8 min (64 atoms, 28 k-points, cell with vacuum) on 16 vCPUs, summing to 9.6 min.", "r²SCAN+rVV10 single point with band energies, 2 runs (cell with vacuum): 2.2 min (24 atoms, 70 k-points, bands at 22 k-points) and 3.0 min (48 atoms, 50 k-points, bands at 18 k-points) on 16 vCPUs.", "Together these used 8.4 vCPU-hours and 5 s of an H100.", "These runs were for 3 cuts of its faces together."]}}